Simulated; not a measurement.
{"series": "Guests on sites of Ru at the coherent twin boundary on (1 1 1) in fcc Ru", "what_changes": "the guest", "about": "These values are gathered from the members' own records, and the series may have further members that aren't given here. A pair of members is compared in the methods that have both. The methods disagree on it if two put it in opposite orders, each by more than any stated margin, and it's otherwise too close to tell if one is within that margin. Signs are counted likewise. A percentage is null where the mean size is within the margin. Agreement between methods doesn't show that they're right.", "quantities": [{"quantity": "the segregation energy on the site nearest the fault's middle, in eV", "methods_and_checks": [{"for": ["a vacancy of Ru"], "about": "Each energy is against a site far from the fault, and is negative where the fault binds the guest. r²SCAN relaxed a member in our DFT code, with plane waves and PAW, and any other functional is a single point on that structure, scaled to its own volume but for HSE06 and TASK. These segregation energies haven't been checked against measurements."}, {"for": ["Li on a site of Ru", "Be on a site of Ru", "Mg on a site of Ru", "Al on a site of Ru", "Si on a site of Ru", "P on a site of Ru", "S on a site of Ru", "Ca on a site of Ru", "Sc on a site of Ru", "Ti on a site of Ru", "V on a site of Ru", "Cr on a site of Ru", "Mn on a site of Ru", "Co on a site of Ru", "Ni on a site of Ru", "Cu on a site of Ru", "Zn on a site of Ru", "Ga on a site of Ru", "Ge on a site of Ru", "As on a site of Ru", "Se on a site of Ru", "Y on a site of Ru", "Zr on a site of Ru", "Nb on a site of Ru", "Mo on a site of Ru", "Rh on a site of Ru", "Pd on a site of Ru", "Ag on a site of Ru", "Cd on a site of Ru", "In on a site of Ru", "Sn on a site of Ru", "Sb on a site of Ru", "Te on a site of Ru", "Hf on a site of Ru", "Ta on a site of Ru", "W on a site of Ru", "Re on a site of Ru", "Os on a site of Ru", "Ir on a site of Ru", "Pt on a site of Ru", "Pb on a site of Ru"], "about": "Each energy is against a site far from the fault, and is negative where the fault binds the guest. r²SCAN relaxed a member in our DFT code, with plane waves and PAW, and any other functional is a single point on that structure, scaled to its own volume but for HSE06 and TASK. No segregation energy has been checked directly. The changes that they imply in an intrinsic fault's energy missed their check against four measured alloys of Cu and Ag, with 5 to 10% of solute: all fell, as measured, but the median error was 75% (8 mJ/m²), and the three of Cu fell too far."}], "members": [{"member": "a vacancy of Ru", "note": "The two farthest sites differ by 0.033 eV, or 23% of the largest energy near the fault, so the reference is that uncertain.", "r2SCAN": -0.083, "PBEsol": -0.081, "RPBE": -0.063}, {"member": "Li on a site of Ru", "note": "The two farthest sites differ by 0.063 eV, or 48% of the largest energy near the fault, so the reference is that uncertain.", "r2SCAN": -0.008, "PBEsol": -0.008, "RPBE": 0.012}, {"member": "Be on a site of Ru", "note": "The two farthest sites differ by 0.057 eV, or 76% of the largest energy near the fault, so the reference is that uncertain.", "r2SCAN": -0.061, "PBEsol": -0.061, "RPBE": -0.05}, {"member": "Mg on a site of Ru", "note": "The two farthest sites differ by 0.094 eV, or 57% of the largest energy near the fault, so the reference is that uncertain.", "r2SCAN": 0.166, "PBEsol": 0.164, "RPBE": 0.177}, {"member": "Al on a site of Ru", "note": "The two farthest sites differ by 0.088 eV, or 60% of the largest energy near the fault, so the reference is that uncertain.", "r2SCAN": 0.074, "PBEsol": 0.079, "RPBE": 0.082}, {"member": "Si on a site of Ru", "note": "The two farthest sites differ by 0.089 eV, or 54% of the largest energy near the fault, so the reference is that uncertain.", "r2SCAN": 0.034, "PBEsol": 0.036, "RPBE": 0.042}, {"member": "P on a site of Ru", "note": "The two farthest sites differ by 0.115 eV, or 54% of the largest energy near the fault, so the reference is that uncertain.", "r2SCAN": 0.085, "PBEsol": 0.06, "RPBE": 0.079}, {"member": "S on a site of Ru", "note": "The two farthest sites differ by 0.108 eV, or 40% of the largest energy near the fault, so the reference is that uncertain. The guest lies 0.47 Å off its site at the reference, and not every direction was tried at each site. ", "r2SCAN": 0.267, "PBEsol": 0.187, "RPBE": 0.237}, {"member": "Ca on a site of Ru", "note": "The two farthest sites differ by 0.079 eV, or 16% of the largest energy near the fault, so the reference is that uncertain.", "r2SCAN": 0.502, "PBEsol": 0.432, "RPBE": 0.485}, {"member": "Sc on a site of Ru", "note": "The two farthest sites differ by 0.041 eV, or 19% of the largest energy near the fault, so the reference is that uncertain.", "r2SCAN": 0.217, "PBEsol": 0.193, "RPBE": 0.214}, {"member": "Ti on a site of Ru", "r2SCAN": 0.005, "PBEsol": 0.003, "RPBE": 0.012}, {"member": "V on a site of Ru", "note": "The two farthest sites differ by 0.038 eV, or 33% of the largest energy near the fault, so the reference is that uncertain.", "r2SCAN": -0.116, "PBEsol": -0.116, "RPBE": -0.106}, {"member": "Cr on a site of Ru", "note": "The two farthest sites differ by 0.018 eV, or 41% of the largest energy near the fault, so the reference is that uncertain. In PBEsol the largest moments at the main sites are 0.46, 0, 0 and 0.7 μB, unlike r²SCAN's, so its energies are of another magnetic state. In RPBE the largest moments at the main sites are 1.52, 0, 1.1 and 1.62 μB, unlike r²SCAN's, so its energies are of another magnetic state.", "r2SCAN": -0.038, "PBEsol": -0.213, "RPBE": -0.142}, {"member": "Mn on a site of Ru", "note": "In PBEsol the largest moments at the main sites are 2.32, 1.93, 2.11 and 2.42 μB, unlike r²SCAN's, so its energies are of another magnetic state.", "r2SCAN": 0.068, "PBEsol": -0.036, "RPBE": 0.03}, {"member": "Co on a site of Ru", "note": "In PBEsol the largest moments at the main sites are 0, 0, 0 and 0 μB, unlike r²SCAN's, so its energies are of another magnetic state. In RPBE the largest moments at the main sites are 0.83, 0.77, 0.81 and 0.96 μB, unlike r²SCAN's, so its energies are of another magnetic state.", "r2SCAN": 0.01, "PBEsol": -0.004, "RPBE": 0.017}, {"member": "Ni on a site of Ru", "r2SCAN": 0.08, "PBEsol": 0.067, "RPBE": 0.082}, {"member": "Cu on a site of Ru", "note": "The two farthest sites differ by 0.059 eV, or 55% of the largest energy near the fault, so the reference is that uncertain.", "r2SCAN": 0.107, "PBEsol": 0.1, "RPBE": 0.116}, {"member": "Zn on a site of Ru", "note": "The two farthest sites differ by 0.094 eV, or 61% of the largest energy near the fault, so the reference is that uncertain.", "r2SCAN": 0.129, "PBEsol": 0.122, "RPBE": 0.14}, {"member": "Ga on a site of Ru", "note": "The two farthest sites differ by 0.107 eV, or 56% of the largest energy near the fault, so the reference is that uncertain.", "r2SCAN": 0.141, "PBEsol": 0.134, "RPBE": 0.149}, {"member": "Ge on a site of Ru", "note": "The two farthest sites differ by 0.120 eV, or 52% of the largest energy near the fault, so the reference is that uncertain.", "r2SCAN": 0.16, "PBEsol": 0.147, "RPBE": 0.161}, {"member": "As on a site of Ru", "note": "The two farthest sites differ by 0.139 eV, or 50% of the largest energy near the fault, so the reference is that uncertain.", "r2SCAN": 0.214, "PBEsol": 0.185, "RPBE": 0.203}, {"member": "Se on a site of Ru", "note": "The two farthest sites differ by 0.158 eV, or 48% of the largest energy near the fault, so the reference is that uncertain.", "r2SCAN": 0.318, "PBEsol": 0.258, "RPBE": 0.286}, {"member": "Y on a site of Ru", "note": "The two farthest sites differ by 0.053 eV, or 10% of the largest energy near the fault, so the reference is that uncertain.", "r2SCAN": 0.554, "PBEsol": 0.481, "RPBE": 0.511}, {"member": "Zr on a site of Ru", "r2SCAN": 0.274, "PBEsol": 0.245, "RPBE": 0.248}, {"member": "Nb on a site of Ru", "r2SCAN": 0.064, "PBEsol": 0.058, "RPBE": 0.052}, {"member": "Mo on a site of Ru", "note": "The two farthest sites differ by 0.023 eV, or 34% of the largest energy near the fault, so the reference is that uncertain.", "r2SCAN": -0.067, "PBEsol": -0.06, "RPBE": -0.068}, {"member": "Rh on a site of Ru", "r2SCAN": 0.155, "PBEsol": 0.139, "RPBE": 0.143}, {"member": "Pd on a site of Ru", "note": "The two farthest sites differ by 0.046 eV, or 17% of the largest energy near the fault, so the reference is that uncertain.", "r2SCAN": 0.267, "PBEsol": 0.246, "RPBE": 0.251}, {"member": "Ag on a site of Ru", "note": "The two farthest sites differ by 0.094 eV, or 27% of the largest energy near the fault, so the reference is that uncertain.", "r2SCAN": 0.343, "PBEsol": 0.315, "RPBE": 0.326}, {"member": "Cd on a site of Ru", "note": "The two farthest sites differ by 0.123 eV, or 31% of the largest energy near the fault, so the reference is that uncertain.", "r2SCAN": 0.397, "PBEsol": 0.362, "RPBE": 0.381, "r2SCAN in VASP": 0.392}, {"member": "In on a site of Ru", "note": "The two farthest sites differ by 0.134 eV, or 33% of the largest energy near the fault, so the reference is that uncertain.", "r2SCAN": 0.412, "PBEsol": 0.381, "RPBE": 0.394}, {"member": "Sn on a site of Ru", "note": "The two farthest sites differ by 0.140 eV, or 34% of the largest energy near the fault, so the reference is that uncertain.", "r2SCAN": 0.407, "PBEsol": 0.379, "RPBE": 0.386}, {"member": "Sb on a site of Ru", "note": "The two farthest sites differ by 0.147 eV, or 36% of the largest energy near the fault, so the reference is that uncertain.", "r2SCAN": 0.414, "PBEsol": 0.382, "RPBE": 0.388}, {"member": "Te on a site of Ru", "note": "The two farthest sites differ by 0.157 eV, or 34% of the largest energy near the fault, so the reference is that uncertain.", "r2SCAN": 0.457, "PBEsol": 0.411, "RPBE": 0.424}, {"member": "Hf on a site of Ru", "r2SCAN": 0.254, "PBEsol": 0.24, "RPBE": 0.246}, {"member": "Ta on a site of Ru", "r2SCAN": 0.085, "PBEsol": 0.086, "RPBE": 0.079}, {"member": "W on a site of Ru", "note": "The two farthest sites differ by 0.023 eV, or 50% of the largest energy near the fault, so the reference is that uncertain.", "r2SCAN": -0.037, "PBEsol": -0.027, "RPBE": -0.038}, {"member": "Re on a site of Ru", "r2SCAN": -0.087, "PBEsol": -0.072, "RPBE": -0.085}, {"member": "Os on a site of Ru", "r2SCAN": -0.02, "PBEsol": -0.013, "RPBE": -0.023}, {"member": "Ir on a site of Ru", "note": "r²SCAN in VASP gave no result, as its run crashed, or ran out of time or memory.", "r2SCAN": 0.148, "PBEsol": 0.134, "RPBE": 0.13}, {"member": "Pt on a site of Ru", "note": "The two farthest sites differ by 0.045 eV, or 15% of the largest energy near the fault, so the reference is that uncertain.", "r2SCAN": 0.309, "PBEsol": 0.283, "RPBE": 0.281}, {"member": "Pb on a site of Ru", "note": "The two farthest sites differ by 0.160 eV, or 27% of the largest energy near the fault, so the reference is that uncertain.", "r2SCAN": 0.591, "PBEsol": 0.541, "RPBE": 0.553}], "agreement": {"margin": 0.01, "all methods": {"on_each_member's_sign": {"agree": 38, "disagree": 1, "too_close_to_tell": 3}, "on_each_pair's_order": {"agree": 806, "disagree": 12, "too_close_to_tell": 43}}, "PBEsol against r2SCAN": {"on_each_member's_sign": {"agree": 38, "disagree": 1, "too_close_to_tell": 3}, "on_each_pair's_order": {"agree": 813, "disagree": 12, "too_close_to_tell": 36}, "mean_difference": -0.0246, "mean_absolute_difference_as_percent_of_the_mean_size": 13.7, "mean_absolute_difference_in_changes_between_members_as_percent_of_their_mean_size": 15.9}, "RPBE against r2SCAN": {"on_each_member's_sign": {"agree": 39, "disagree": 0, "too_close_to_tell": 3}, "on_each_pair's_order": {"agree": 817, "disagree": 6, "too_close_to_tell": 38}, "mean_difference": -0.0107, "mean_absolute_difference_as_percent_of_the_mean_size": 8.7, "mean_absolute_difference_in_changes_between_members_as_percent_of_their_mean_size": 10.6}}}, {"quantity": "the segregation energy on the next site, 2.1 Å from the fault's middle, in eV", "methods_and_checks": [{"for": ["a vacancy of Ru"], "about": "Each energy is against a site far from the fault, and is negative where the fault binds the guest. r²SCAN relaxed a member in our DFT code, with plane waves and PAW, and any other functional is a single point on that structure, scaled to its own volume but for HSE06 and TASK. These segregation energies haven't been checked against measurements."}, {"for": ["Li on a site of Ru", "Be on a site of Ru", "Mg on a site of Ru", "Al on a site of Ru", "Si on a site of Ru", "P on a site of Ru", "S on a site of Ru", "Ca on a site of Ru", "Sc on a site of Ru", "Ti on a site of Ru", "V on a site of Ru", "Cr on a site of Ru", "Mn on a site of Ru", "Co on a site of Ru", "Ni on a site of Ru", "Cu on a site of Ru", "Zn on a site of Ru", "Ga on a site of Ru", "Ge on a site of Ru", "As on a site of Ru", "Se on a site of Ru", "Y on a site of Ru", "Zr on a site of Ru", "Nb on a site of Ru", "Mo on a site of Ru", "Rh on a site of Ru", "Pd on a site of Ru", "Ag on a site of Ru", "Cd on a site of Ru", "In on a site of Ru", "Sn on a site of Ru", "Sb on a site of Ru", "Te on a site of Ru", "Hf on a site of Ru", "Ta on a site of Ru", "W on a site of Ru", "Re on a site of Ru", "Os on a site of Ru", "Ir on a site of Ru", "Pt on a site of Ru", "Pb on a site of Ru"], "about": "Each energy is against a site far from the fault, and is negative where the fault binds the guest. r²SCAN relaxed a member in our DFT code, with plane waves and PAW, and any other functional is a single point on that structure, scaled to its own volume but for HSE06 and TASK. No segregation energy has been checked directly. The changes that they imply in an intrinsic fault's energy missed their check against four measured alloys of Cu and Ag, with 5 to 10% of solute: all fell, as measured, but the median error was 75% (8 mJ/m²), and the three of Cu fell too far."}], "members": [{"member": "a vacancy of Ru", "note": "The two farthest sites differ by 0.033 eV, or 23% of the largest energy near the fault, so the reference is that uncertain.", "r2SCAN": -0.032, "PBEsol": -0.034, "RPBE": -0.022}, {"member": "Li on a site of Ru", "note": "The two farthest sites differ by 0.063 eV, or 48% of the largest energy near the fault, so the reference is that uncertain.", "r2SCAN": 0.05, "PBEsol": 0.046, "RPBE": 0.054}, {"member": "Be on a site of Ru", "note": "The two farthest sites differ by 0.057 eV, or 76% of the largest energy near the fault, so the reference is that uncertain.", "r2SCAN": 0.07, "PBEsol": 0.067, "RPBE": 0.065}, {"member": "Mg on a site of Ru", "note": "The two farthest sites differ by 0.094 eV, or 57% of the largest energy near the fault, so the reference is that uncertain.", "r2SCAN": 0.151, "PBEsol": 0.143, "RPBE": 0.149}, {"member": "Al on a site of Ru", "note": "The two farthest sites differ by 0.088 eV, or 60% of the largest energy near the fault, so the reference is that uncertain.", "r2SCAN": 0.146, "PBEsol": 0.142, "RPBE": 0.139}, {"member": "Si on a site of Ru", "note": "The two farthest sites differ by 0.089 eV, or 54% of the largest energy near the fault, so the reference is that uncertain.", "r2SCAN": 0.164, "PBEsol": 0.158, "RPBE": 0.153}, {"member": "P on a site of Ru", "note": "The two farthest sites differ by 0.115 eV, or 54% of the largest energy near the fault, so the reference is that uncertain.", "r2SCAN": 0.213, "PBEsol": 0.192, "RPBE": 0.192}, {"member": "S on a site of Ru", "note": "The two farthest sites differ by 0.108 eV, or 40% of the largest energy near the fault, so the reference is that uncertain. The guest lies 0.47 Å off its site at the reference, and not every direction was tried at each site. ", "r2SCAN": 0.241, "PBEsol": 0.204, "RPBE": 0.204}, {"member": "Ca on a site of Ru", "note": "The two farthest sites differ by 0.079 eV, or 16% of the largest energy near the fault, so the reference is that uncertain.", "r2SCAN": 0.245, "PBEsol": 0.194, "RPBE": 0.233}, {"member": "Sc on a site of Ru", "note": "The two farthest sites differ by 0.041 eV, or 19% of the largest energy near the fault, so the reference is that uncertain.", "r2SCAN": 0.09, "PBEsol": 0.069, "RPBE": 0.089}, {"member": "Ti on a site of Ru", "r2SCAN": -0.022, "PBEsol": -0.026, "RPBE": -0.016}, {"member": "V on a site of Ru", "note": "The two farthest sites differ by 0.038 eV, or 33% of the largest energy near the fault, so the reference is that uncertain.", "r2SCAN": -0.073, "PBEsol": -0.072, "RPBE": -0.064}, {"member": "Cr on a site of Ru", "note": "The two farthest sites differ by 0.018 eV, or 41% of the largest energy near the fault, so the reference is that uncertain. In PBEsol the largest moments at the main sites are 0.46, 0, 0 and 0.7 μB, unlike r²SCAN's, so its energies are of another magnetic state. In RPBE the largest moments at the main sites are 1.52, 0, 1.1 and 1.62 μB, unlike r²SCAN's, so its energies are of another magnetic state.", "r2SCAN": -0.021, "PBEsol": -0.106, "RPBE": -0.058}, {"member": "Mn on a site of Ru", "note": "In PBEsol the largest moments at the main sites are 2.32, 1.93, 2.11 and 2.42 μB, unlike r²SCAN's, so its energies are of another magnetic state.", "r2SCAN": 0.031, "PBEsol": -0.028, "RPBE": 0.008}, {"member": "Co on a site of Ru", "note": "In PBEsol the largest moments at the main sites are 0, 0, 0 and 0 μB, unlike r²SCAN's, so its energies are of another magnetic state. In RPBE the largest moments at the main sites are 0.83, 0.77, 0.81 and 0.96 μB, unlike r²SCAN's, so its energies are of another magnetic state.", "r2SCAN": 0.024, "PBEsol": 0.021, "RPBE": 0.027}, {"member": "Ni on a site of Ru", "r2SCAN": 0.067, "PBEsol": 0.064, "RPBE": 0.067}, {"member": "Cu on a site of Ru", "note": "The two farthest sites differ by 0.059 eV, or 55% of the largest energy near the fault, so the reference is that uncertain.", "r2SCAN": 0.107, "PBEsol": 0.103, "RPBE": 0.106}, {"member": "Zn on a site of Ru", "note": "The two farthest sites differ by 0.094 eV, or 61% of the largest energy near the fault, so the reference is that uncertain.", "r2SCAN": 0.155, "PBEsol": 0.147, "RPBE": 0.15}, {"member": "Ga on a site of Ru", "note": "The two farthest sites differ by 0.107 eV, or 56% of the largest energy near the fault, so the reference is that uncertain.", "r2SCAN": 0.192, "PBEsol": 0.184, "RPBE": 0.182}, {"member": "Ge on a site of Ru", "note": "The two farthest sites differ by 0.120 eV, or 52% of the largest energy near the fault, so the reference is that uncertain.", "r2SCAN": 0.23, "PBEsol": 0.217, "RPBE": 0.214}, {"member": "As on a site of Ru", "note": "The two farthest sites differ by 0.139 eV, or 50% of the largest energy near the fault, so the reference is that uncertain.", "r2SCAN": 0.277, "PBEsol": 0.253, "RPBE": 0.252}, {"member": "Se on a site of Ru", "note": "The two farthest sites differ by 0.158 eV, or 48% of the largest energy near the fault, so the reference is that uncertain.", "r2SCAN": 0.329, "PBEsol": 0.286, "RPBE": 0.291}, {"member": "Y on a site of Ru", "note": "The two farthest sites differ by 0.053 eV, or 10% of the largest energy near the fault, so the reference is that uncertain.", "r2SCAN": 0.226, "PBEsol": 0.18, "RPBE": 0.207}, {"member": "Zr on a site of Ru", "r2SCAN": 0.071, "PBEsol": 0.054, "RPBE": 0.065}, {"member": "Nb on a site of Ru", "r2SCAN": -0.026, "PBEsol": -0.028, "RPBE": -0.023}, {"member": "Mo on a site of Ru", "note": "The two farthest sites differ by 0.023 eV, or 34% of the largest energy near the fault, so the reference is that uncertain.", "r2SCAN": -0.065, "PBEsol": -0.061, "RPBE": -0.059}, {"member": "Rh on a site of Ru", "r2SCAN": 0.072, "PBEsol": 0.066, "RPBE": 0.066}, {"member": "Pd on a site of Ru", "note": "The two farthest sites differ by 0.046 eV, or 17% of the largest energy near the fault, so the reference is that uncertain.", "r2SCAN": 0.135, "PBEsol": 0.126, "RPBE": 0.126}, {"member": "Ag on a site of Ru", "note": "The two farthest sites differ by 0.094 eV, or 27% of the largest energy near the fault, so the reference is that uncertain.", "r2SCAN": 0.203, "PBEsol": 0.187, "RPBE": 0.191}, {"member": "Cd on a site of Ru", "note": "The two farthest sites differ by 0.123 eV, or 31% of the largest energy near the fault, so the reference is that uncertain.", "r2SCAN": 0.268, "PBEsol": 0.246, "RPBE": 0.251, "r2SCAN in VASP": 0.264}, {"member": "In on a site of Ru", "note": "The two farthest sites differ by 0.134 eV, or 33% of the largest energy near the fault, so the reference is that uncertain.", "r2SCAN": 0.303, "PBEsol": 0.284, "RPBE": 0.283}, {"member": "Sn on a site of Ru", "note": "The two farthest sites differ by 0.140 eV, or 34% of the largest energy near the fault, so the reference is that uncertain.", "r2SCAN": 0.326, "PBEsol": 0.306, "RPBE": 0.301}, {"member": "Sb on a site of Ru", "note": "The two farthest sites differ by 0.147 eV, or 36% of the largest energy near the fault, so the reference is that uncertain.", "r2SCAN": 0.349, "PBEsol": 0.327, "RPBE": 0.321}, {"member": "Te on a site of Ru", "note": "The two farthest sites differ by 0.157 eV, or 34% of the largest energy near the fault, so the reference is that uncertain.", "r2SCAN": 0.38, "PBEsol": 0.35, "RPBE": 0.347}, {"member": "Hf on a site of Ru", "r2SCAN": 0.073, "PBEsol": 0.061, "RPBE": 0.075}, {"member": "Ta on a site of Ru", "r2SCAN": -0.008, "PBEsol": -0.008, "RPBE": -0.003}, {"member": "W on a site of Ru", "note": "The two farthest sites differ by 0.023 eV, or 50% of the largest energy near the fault, so the reference is that uncertain.", "r2SCAN": -0.046, "PBEsol": -0.042, "RPBE": -0.04}, {"member": "Re on a site of Ru", "r2SCAN": -0.046, "PBEsol": -0.041, "RPBE": -0.041}, {"member": "Os on a site of Ru", "r2SCAN": 0.0, "PBEsol": 0.001, "RPBE": -0.001}, {"member": "Ir on a site of Ru", "note": "r²SCAN in VASP gave no result, as its run crashed, or ran out of time or memory.", "r2SCAN": 0.076, "PBEsol": 0.071, "RPBE": 0.068}, {"member": "Pt on a site of Ru", "note": "The two farthest sites differ by 0.045 eV, or 15% of the largest energy near the fault, so the reference is that uncertain.", "r2SCAN": 0.154, "PBEsol": 0.144, "RPBE": 0.141}, {"member": "Pb on a site of Ru", "note": "The two farthest sites differ by 0.160 eV, or 27% of the largest energy near the fault, so the reference is that uncertain.", "r2SCAN": 0.409, "PBEsol": 0.379, "RPBE": 0.375}], "agreement": {"margin": 0.01, "all methods": {"on_each_member's_sign": {"agree": 39, "disagree": 1, "too_close_to_tell": 2}, "on_each_pair's_order": {"agree": 793, "disagree": 10, "too_close_to_tell": 58}}, "PBEsol against r2SCAN": {"on_each_member's_sign": {"agree": 39, "disagree": 1, "too_close_to_tell": 2}, "on_each_pair's_order": {"agree": 795, "disagree": 10, "too_close_to_tell": 56}, "mean_difference": -0.0158, "mean_absolute_difference_as_percent_of_the_mean_size": 11.2, "mean_absolute_difference_in_changes_between_members_as_percent_of_their_mean_size": 12.6}, "RPBE against r2SCAN": {"on_each_member's_sign": {"agree": 39, "disagree": 0, "too_close_to_tell": 3}, "on_each_pair's_order": {"agree": 812, "disagree": 3, "too_close_to_tell": 46}, "mean_difference": -0.0101, "mean_absolute_difference_as_percent_of_the_mean_size": 8.8, "mean_absolute_difference_in_changes_between_members_as_percent_of_their_mean_size": 10.3}}}]}